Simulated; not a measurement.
{"material": "amorphous Hf₆₀Al₁₆Zr₁₆Ta₈ oxide", "nominal_atomic_percent": {"Al": 5.41, "Hf": 20.27, "O": 66.22, "Ta": 2.7, "Zr": 5.41}, "how_its_cells_were_made": "The learned potential PET-MAD-S 1.6 cooled 6 melts of about 99 atoms (starting temperature 4000 to 4400 K) at 93 to 260 K/ps, with its pressure corrected to DFT's, to 45% of their starting temperature, and then to 300 K in a few ps. VASP, in r²SCAN+rVV10 without spin, then relaxed each glass's atoms and volume at 0 K. Springs kept the hot anions from pairing. So fast a quench leaves more disorder than a real glass has, and the composition may really crystallise or unmix.", "cell": "Number 4 of 6. One cell's values scatter about the glass's.", "atoms_in_the_cell": {"Al": 5, "Hf": 20, "O": 65, "Ta": 3, "Zr": 5}, "structure": {"method": "A learned potential's quench, last relaxed in r²SCAN+rVV10 by our DFT code.", "cubic_cell_side_angstrom": 10.491, "positions_angstrom": {"Al": [[1.7, 7.74, 6.57], [1.25, 5.24, 7.46], [0.03, 5.81, 5.04], [1.56, 8.78, 3.78], [6.87, 9.4, 4.82]], "Hf": [[9.22, 7.62, 2.92], [7.14, 5.03, 8.13], [4.64, 8.4, 6.12], [2.07, 7.88, 9.74], [7.31, 0.23, 1.61], [4.98, 7.29, 9.07], [3.82, 0.53, 1.74], [9.12, 3.14, 2.95], [8.69, 2.64, 9.82], [1.89, 2.96, 4.06], [4.32, 3.58, 7.36], [2.01, 0.37, 6.67], [5.44, 7.83, 2.33], [7.15, 2.31, 6.07], [8.62, 7.84, 7.12], [2.14, 2.63, 9.47], [3.45, 5.78, 4.58], [10.22, 2.7, 7.14], [0.04, 5.24, 0.06], [8.02, 7.32, 10.39]], "O": [[1.37, 9.14, 7.79], [1.01, 6.28, 8.85], [2.45, 4.72, 3.1], [8.13, 8.91, 1.24], [3.24, 1.9, 3.1], [5.8, 1.9, 7.67], [7.22, 1.33, 0.0], [10.46, 9.45, 2.79], [5.61, 2.17, 4.74], [1.29, 2.05, 5.79], [8.85, 5.61, 9.44], [0.96, 1.22, 8.25], [0.61, 7.22, 3.77], [1.86, 4.1, 0.44], [3.87, 10.25, 6.49], [7.22, 3.47, 1.97], [5.28, 9.0, 4.21], [3.36, 3.87, 5.44], [4.56, 1.0, 10.32], [3.6, 6.4, 10.3], [10.43, 4.57, 6.52], [5.59, 1.63, 2.06], [7.0, 7.02, 3.14], [7.32, 0.37, 5.57], [5.28, 4.97, 3.83], [0.84, 9.35, 10.48], [5.51, 9.72, 1.71], [0.1, 3.43, 9.17], [2.3, 3.96, 7.9], [4.98, 6.48, 5.66], [3.27, 1.64, 7.9], [6.14, 4.17, 6.46], [9.05, 8.46, 9.04], [8.1, 5.91, 6.61], [9.2, 2.03, 5.5], [4.56, 4.09, 1.54], [10.42, 7.25, 6.38], [8.31, 9.2, 3.91], [8.31, 3.35, 7.67], [0.42, 1.68, 2.92], [1.43, 6.59, 0.92], [0.1, 4.16, 3.95], [5.54, 9.0, 7.92], [7.01, 3.82, 9.79], [3.77, 6.8, 2.63], [3.27, 7.5, 7.64], [9.6, 3.62, 1.03], [2.11, 1.23, 0.64], [9.31, 6.49, 1.26], [5.09, 5.37, 8.3], [4.08, 3.36, 9.49], [7.01, 7.08, 8.59], [9.0, 1.23, 8.38], [6.96, 8.07, 5.93], [9.77, 0.85, 0.35], [8.93, 6.18, 4.3], [2.43, 9.7, 2.44], [6.04, 7.25, 0.44], [8.39, 1.19, 3.01], [2.77, 8.09, 5.07], [7.57, 3.75, 4.36], [1.88, 5.96, 5.95], [1.03, 9.98, 5.05], [9.41, 9.71, 6.71], [3.74, 8.96, 9.81]], "Ta": [[0.65, 0.25, 1.5], [3.02, 5.37, 1.33], [5.81, 3.26, 3.26]], "Zr": [[6.95, 5.8, 4.93], [4.77, 0.31, 8.43], [9.51, 0.15, 4.75], [5.57, 2.83, 0.23], [10.14, 10.15, 8.81]]}}, "density": {"method": "The volume that VASP's r²SCAN+rVV10 gave after the learned potential's quench.", "known_error": "It was 4% from the measured density (root mean square) in 45 oxide glasses and dense films.", "g_per_cm3": 8.26}, "thermal_conductivity": {"method": "Calculated by the harmonic theory of Allen and Feldman, in r²SCAN+rVV10 without spin, by our plane-wave PAW DFT code. That relaxed the cell's atoms again at its volume, to 0.003 eV/Å, and found its force constants by perturbation theory, at 500 eV and Γ. They were interpolated to 4×4×4 wavevectors, with the long-ranged forces of the Born charges. A mode's diffusivity sums its couplings to the others by the heat flux, and we gave that sum's delta function a Gaussian's standard deviation of 1.2 meV, which is four spacings of the lower half of the modes. The modes have Bose–Einstein statistics, and the structure is frozen at every temperature. Anharmonicity, the long free paths of sound waves, any electrons' heat and a film's interfaces are left out.", "known_error": "It usually reads low, and it failed its check on films. For about 55 bulk oxide glasses at room temperature, it gave a median 0.8 of the measured value, and 0.65 to 1.1 for eight in ten. About a quarter of those were measured as diffusivities, which we multiplied by our own heat capacities. For 19 oxide and nitride films the median was 0.8 too, but that range was 0.5 to 1.6, and it predicted the changes between one laboratory's films no better than assuming none. In–Zn and In–Ga–Zn oxides read 0.45 to 0.75, and no oxide of Hf or Zr could be checked. Other temperatures are nearly unchecked, and the cold values can be much lower still, as Si₃N₄'s was at 100 K.", "at_300_k_w_per_m_k": 0.933, "along_x_y_and_z_at_300_k_w_per_m_k": [0.946, 0.953, 0.901], "by_temperature_w_per_m_k": {"100 K": 0.427, "150 K": 0.61, "200 K": 0.753, "250 K": 0.857, "300 K": 0.933, "400 K": 1.03, "500 K": 1.08, "600 K": 1.12}}, "dielectric_response": {"method": "Perturbation theory in r²SCAN+rVV10 by our DFT code, on a shifted 2×2×2 mesh, with the ions' part from the harmonic modes at Γ. One soft mode can dominate that part in a cell.", "known_error": "These weren't themselves checked against measurements. In 356 oxide cells both constants were a median 2% above those of a method in VASP, whose static constant erred by about 25% against measured oxides. That one was 1.6 to 1.8 times too high for five of nine films with much La or Zr, and only 0.4 to 0.6 of the four highest measured constants, those of Nb₂O₅, SrTa₂O₆, LaLuO₃ and a bismuth borate.", "electronic_dielectric_constant": 4.41, "static_dielectric_constant": 25.7, "mean_born_charges_e": {"Al": 3.11, "Hf": 5.03, "O": -2.45, "Ta": 6.07, "Zr": 5.04}}, "notes_on_the_results": {"remarks": ["1 of the 6 melts showed Bragg peaks at first, and ended amorphous only when cooled again, faster."]}, "run_times": ["r²SCAN+rVV10 relaxation, perturbation theory with a field and Allen–Feldman sums in our DFT code (98 atoms): 639 s on 16 vCPUs (AMD EPYC)."]}